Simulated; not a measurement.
{"formula": "Rh3IrZn4", "space_group": "P4/mmm", "property": "plasma frequency and Fermi velocity", "method": {"name": "r²SCAN", "program": "The DFT code and BoltzTraP2 26.3.1", "known_error": "In our tests on 28 metals, its plasma frequencies missed the measured ones by 13% in the median and were mostly too high, most of all in the magnets Fe and FeSn, at 1.7 and 2.6 times the measured."}, "notes": ["BoltzTraP2 interpolated the bands from 459 irreducible k-points. The sums over the Fermi surface are at 300 K, without spin–orbit coupling. The plasma frequency is Drude's, unscreened. All electrons are taken to have one mean free path λ, which isn't calculated. Correlations that make electrons heavier are left out."], "structure": {"cell": {"a": 2.988, "c": 11.969}, "sites": [["Rh", "1a", 0, 0, 0], ["Rh", "2g", 0, 0, 0.2493], ["Ir", "1b", 0, 0, 0.5], ["Zn", "2h", 0.5, 0.5, 0.1245], ["Zn", "2h", 0.5, 0.5, 0.3734]], "relaxed_in": "r²SCAN", "starting_structure": "a calculated one from the Alexandria database"}, "values": {"plasma_frequency_eV": 7.03, "rms_fermi_velocity_1e5_m_per_s": 7.1, "resistivity_times_mean_free_path_1e-16_ohm_m2": 7.63, "lowest_plasma_frequency_eV": 6.31, "highest_plasma_frequency_eV": 7.36, "resistivity_times_mean_free_path_along_best_axis_1e-16_ohm_m2": 6.79, "resistivity_times_mean_free_path_along_worst_axis_1e-16_ohm_m2": 10.1}, "ground_state": {"method": "r²SCAN", "program": "dft", "energy_above_hull_meV_per_atom": 24, "magnetic_order": "none"}, "notes_on_the_results": {"notes": ["The plasma frequency is 7.36 eV in the ab plane and 6.31 along c, with a root mean square of 7.03. On their own k-mesh, these sums have 0.50 states per eV and atom at the Fermi level.", "The resistivity times λ is 6.79 × 10⁻¹⁶ Ω m² in the ab plane and 10.1 along c, with a harmonic mean of 7.63."]}, "run_times": {"this_property": ["r²SCAN single point with band energies, 2 runs (8 atoms, 392 k-points): 15 s (bands at 84 k-points) and 19 s (bands at 198 k-points) on 4 vCPUs (AMD EPYC).", "r²SCAN single point with band energies, 3 runs (8 atoms, 392 k-points): from 11 s (bands at 459 k-points) to 13 s (bands at 320 k-points) on 16 vCPUs, summing to 36 s.", "BoltzTraP2, band interpolation and Boltzmann transport, 3 runs (8 atoms, 10 bands): from 13 s (84 irreducible k-points) to 14 s (198 irreducible k-points) on 4 vCPUs (AMD EPYC), summing to 40 s.", "Together these used 15 vCPU-minutes."]}}